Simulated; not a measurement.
{"formula": "Na3BiSiO4(CO3)", "space_group": "P2_1/m", "property": "spin–orbit splittings at the band edges", "method": {"name": "r²SCAN with spin–orbit coupling", "program": "dft", "known_error": "In our tests on 11 semiconductors with no atom heavier than tellurium, r²SCAN's split-off energies were typically 5% under the measured ones (in Carrier and Wei, arXiv:cond-mat/0403409), while its gaps are usually too narrow, and its spin splittings have had only one test against measurement (Sakano et al., arXiv:1205.3005)."}, "notes": ["The bands, and so the gap, were made self-consistent with spin–orbit coupling, with no atom moved.", "The crystal has an inversion, which with time reversal keeps every level twofold, so no band's spins are split.", "Coordinates of k are in the reciprocal axes of the conventional cell.", "The remaining notes are on the crystal's structure and ground state.", "With spin–orbit coupling a gap in r²SCAN is usually too narrow, so it needn't be nearer the real one than the gap without."], "structure": {"cell": {"a": 5.114, "b": 7.078, "c": 9.404, "beta": 91.65}, "sites": [["Na", "2e", 0.2231, 0.25, 0.4133], ["Na", "4f", 0.2452, 0.507, 0.7481], ["Bi", "2e", 0.764, 0.25, 0.8703], ["Si", "2e", 0.2899, 0.25, 0.1001], ["C", "2e", 0.7308, 0.25, 0.5537], ["O", "2e", 0.1825, 0.25, 0.9314], ["O", "2e", 0.5115, 0.25, 0.618], ["O", "2e", 0.6099, 0.25, 0.0956], ["O", "2e", 0.7334, 0.25, 0.4174], ["O", "2e", 0.9505, 0.25, 0.6261], ["O", "4f", 0.1924, 0.0665, 0.1882]], "relaxed_in": "r²SCAN", "starting_structure": "a calculated one from the Materials Project"}, "values": {"r²SCAN_gap_without_the_coupling_eV": 3.77, "r²SCAN_gap_with_the_coupling_eV": 3.22, "valence_top_at": "near k = (0.5, 0.48, −0.5)", "conduction_bottom_at": "near k = (0.44, 0.5, −0.5)", "valence_spin_splitting_meV": 0, "valence_spin_splitting_coefficient_α_eV_Å": 0, "conduction_spin_splitting_meV": 0, "conduction_spin_splitting_coefficient_α_eV_Å": 0}, "ground_state": {"method": "r²SCAN", "program": "dft", "energy_above_hull_meV_per_atom": 13, "magnetic_order": "none"}, "notes_on_the_results": {"notes": ["Without the coupling, neither edge is a threefold level that lies clear of the other bands, so no split-off energy is given.", "The remaining notes are on the crystal's structure and ground state.", "Without spin–orbit coupling, a wide gap in r²SCAN of an oxide of Bi is typically within about 10% of the measured edge of absorption."]}, "run_times": {"this_property": ["r²SCAN+SOC single point with band energies (26 atoms, 36 k-points, with a search for the band edges over many further k-points): 21 s on 16 vCPUs (Intel Xeon)."]}}